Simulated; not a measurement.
{"step": "N2H4* + Cl* → NH2NH* + HCl*", "covered_by": "Cl*, 6 in the cell, or 5.9 a nm²", "face": "Ru(0001)", "about": "Part of a network of reactions for the thermal atomic layer deposition of Ru on itself. The slab was cut from the crystal at rev-vdW-DF2's lattice (a = 2.711, c = 4.276 Å), and is 6.4 Å thick, with its lowest 50% of atoms held. In rev-vdW-DF2's tests of this slab with Cl, CO and an adatom, a finer k-mesh than the energies' moved an energy of adsorption by up to 0.01 eV (0.5%), a wider cell (where the site was the same) by 0.01 eV (0.6%), and more held layers by 0.07 eV (3.3%), where the percentages are of those energies' mean size.", "method": "Plane-wave PAW DFT in our DFT code. rev-vdW-DF2 made the structures and vibrations, from starts that learned potentials proposed, and r²SCAN+rVV10, optB88-vdW and RPBE are single points on those structures. optB88-vdW is close kin to rev-vdW-DF2, so their agreement shows little. RPBE has no dispersion, so it binds large fragments too weakly, to the slab and to each other. A star marks what is adsorbed. Energies are electronic, with no zero-point energy unless they say so. PET-MAD ran with D3 dispersion. The slab is Ru64, with its lowest 32 atoms held, in a cell of 1.02 nm² by 22.5 Å, with a dipole correction. Its k-mesh is 2×2 shifted for structures and 3×3 shifted for energies, which are extrapolated from a Gaussian smearing of 0.2 eV. Each energy had a search for lower electronic states. rev-vdW-DF2's also tested for a magnet, and the other methods have spin only where it found one. In a bond or a structure the slab's atoms are marked (s) and the layer's (l), and z is from the slab's highest atom under the layer alone. Atoms count as bonded within 1.22 times the sum of their covalent radii plus 0.1 Å, and hollows of different stacking aren't told apart. Wavenumbers are with the slab held still, so by the reduced mass the stretch of a bond to one of its atoms is too low, by up to about half where that atom is much the lighter. The layer is held still too, so the stretch of a heavy atom's bond to one of its light atoms can be several times too low. The layer's copies are spectators, and whatever the equation names is added to them. Every structure has that same count, which stay whole on the slab but are arranged anew, and its energy is taken against the layer alone, as its own search arranged it, which needn't be the lowest way. What is added can squeeze the spectators into the rest of a small cell, which can cost more than on a wide face at this coverage. Only a metal atom that is added, bare or in a complex, may bond to spectators, and not if one of its ligands is their like. Any other bond to one counts as another species, and so as another step. Whether such a layer would form, or last at a process's temperature, isn't tested here. Each reactant and product is at its lowest found, in a cell of its own with the whole layer.", "the_layer_alone_in_rev-vdW-DF2": {"copies_by_their_bonds": {"Cl to 3 Ru": 4, "Cl to 2 Ru": 2}}, "search": "The learned potential PET-MAD began 18 scans and 40 guesses with the bonds half made, tried tops in 64 further arrangements of the spectators, and refined the lowest. DFT tried 4 of its lowest paths, and a lower one may exist. Moves between sites, of the spectators too, are taken to be faster than the step.", "known_errors": ["Against 15 barriers of small molecules on Ru, Rh, Ir and NiAl, derived from measurements (three are those of functionals that match molecular beams, one of them RPBE), the mean absolute error was 0.41 eV (46% of the mean size) in rev-vdW-DF2, 0.50 (55%) in r²SCAN+rVV10, 0.35 (39%) in optB88-vdW and 0.16 (18%) in RPBE. On average rev-vdW-DF2 put the 7 from the gas 0.56 eV (77%) too low, the 5 splittings on the surface 0.29 eV (31%) too low and the 3 recombinations 0.28 eV (22%) too high. In rev-vdW-DF2, 29 differences between them of over 0.2 eV (0.87 on average) were 58% off, and 86% had the right sign. So rev-vdW-DF2 missed our pass mark (0.2 eV and 25%, with differences under 50% off and 85% right in sign). RPBE met it. Trends between faces are barely tested. No measured case had a halogen, a precursor or a large ligand, or was on Mo or a silicide.", "That check is of clean faces. Among spectators only two values were checked, water's binding among O on Ru and CO's barrier to burning among O on Rh (with 0.44 of a layer, against the measured 0.5), and the mean absolute error was 0.18 eV (20% of the mean size) in rev-vdW-DF2, 0.33 (37%) in r²SCAN+rVV10, 0.18 (21%) in optB88-vdW and 0.27 (30%) in RPBE. These are too few for a pass.", "A lower arrangement may exist. A fragment that is no step's reactant has seldom had such a start.", "Of 161 random states and tops on covered faces, a search twice as long from another seed found one lower by over 0.1 eV for 29 (18%), by 1.12 eV at most, and only a higher one for 25. It found one for 1 of the 2 that had none.", "In 14 random cases with no spin in the narrower cells, VASP's r²SCAN+rVV10 gave the saddles' heights over their two ends within 0.008 eV of this program's on average (1.0% of their mean size), and 0.04 eV at worst."], "outcome": "The top is a saddle that was converged on DFT's forces, with a negative curvature along its mode. DFT relaxations from its two sides gave the structures before and after it. Those could stop at 0.05 eV/Å, so either may be a shelf and no true minimum.", "top_above_the_reactants_eV": {"covered": {"rev-vdW-DF2": 1.8, "r²SCAN+rVV10": 1.93, "optB88-vdW": 1.85, "RPBE": 1.75, "range": "0.18 eV, 10% of their mean size (0.13 eV without RPBE)"}}, "top_above_the_products_eV": {"covered": {"rev-vdW-DF2": 0.84, "r²SCAN+rVV10": 0.88, "optB88-vdW": 0.85, "RPBE": 0.77, "range": "0.11 eV, 13% of their mean size (0.04 eV without RPBE)"}}, "reaction_energy_eV": {"covered": {"rev-vdW-DF2": 0.96, "r²SCAN+rVV10": 1.05, "optB88-vdW": 1.0, "RPBE": 0.98, "range": "0.09 eV, 9% of their mean size (0.09 eV without RPBE)", "signs": "agree"}}, "rates": {"about": "By transition-state theory, at kT/h over the highest in free energy of the top and the two sides, with no tunnelling, diffusion or count of equivalent paths. Where two fragments meet, a constant is per site, and is to be multiplied by both coverages. The adsorbate's atoms vibrate harmonically on a rigid slab, with imaginary modes and those under 50 cm⁻¹ raised to that, which understates the entropy of what is loosely bound. They leave out the layer's own vibrations and the entropy of its arrangements.", "°C": [200, 300, 400], "forward": {"rev-vdW-DF2_zero_point_change_to_the_top_eV": -0.18, "rev-vdW-DF2_prefactor_over_the_top_at_300_°C_per_s": "1.0e+13", "log10_rate_constant_per_s": {"rev-vdW-DF2": [-4.4, -1.3, 0.9], "r²SCAN+rVV10": [-5.7, -2.4, 0.0], "optB88-vdW": [-4.8, -1.7, 0.5], "RPBE": [-3.8, -0.8, 1.3], "range": [1.9, 1.6, 1.3], "range_without_RPBE": [1.3, 1.1, 0.9]}}, "backward": {"rev-vdW-DF2_zero_point_change_to_the_top_eV": -0.05, "rev-vdW-DF2_prefactor_over_the_top_at_300_°C_per_s": "1.2e+13", "log10_rate_constant_per_s": {"rev-vdW-DF2": [4.5, 6.0, 7.1], "r²SCAN+rVV10": [4.2, 5.8, 6.9], "optB88-vdW": [4.4, 6.0, 7.0], "RPBE": [5.3, 6.7, 7.6], "range": [1.1, 0.9, 0.7], "range_without_RPBE": [0.3, 0.2, 0.2]}}}, "in_rev-vdW-DF2": {"apart": {"N2H4*": "N to 1 Ru (×2)", "Cl*": "Cl to 2 Ru", "HCl*": "Cl to 1 Ru", "NH2NH*": "N to 2 Ru; N to 1 Ru"}, "along_the_path": {"before": {"eV_against_the_top_on_the_structures_mesh": -1.68, "parting_N4–H6_Å": 1.03, "forming_H6–Cl7_Å": 2.5, "bonded": "N to 1 Ru (×2); Cl to 1 Ru"}, "top": {"eV_against_the_top_on_the_structures_mesh": 0.0, "parting_N4–H6_Å": 1.51, "forming_H6–Cl7_Å": 1.43, "bonded": "N to 1 Ru (×2)"}, "after": {"eV_against_the_top_on_the_structures_mesh": -0.44, "parting_N4–H6_Å": 2.84, "forming_H6–Cl7_Å": 1.32, "bonded": "N to 1 Ru; N to 2 Ru"}}, "at_the_top": {"bonds_to_the_slab_Å": {"N1–Ru(s)": [2.17], "N4–Ru(s)": [2.14]}, "own_bonds_Å": {"N1–H2": 1.03, "N1–H3": 1.03, "N1–N4": 1.45, "N4–H5": 1.04, "H6–Cl7": 1.43}, "bader_charge_e": -0.34, "bader_charges_e": {"N1": -0.69, "H2": 0.4, "H3": 0.41, "N4": -0.72, "H5": 0.39, "H6": 0.37, "Cl7": -0.48}, "work_function_eV": {"the_layer_alone": 5.26, "with_it": 5.39}, "wavenumbers_cm-1": "304i 57 71 169 198 262 274 415 633 664 882 913 1035 1085 1194 1257 1297 1559 3216 3223 3338", "to_the_nearest_spectators_Å": ["H5–Cl(l) 2.63", "H2–Cl(l) 2.83", "N1–Cl(l) 3.37"], "structure_Å": "N1 0.00 0.00 2.07; H2 -0.77 -0.55 2.48; H3 0.22 0.81 2.67; N4 1.20 -0.80 1.88; H5 1.29 -1.54 2.60; H6 2.14 0.17 2.53; Cl7 2.63 1.27 3.31; Ru(s) -0.35 0.47 -0.02; Ru(s) 1.02 -1.80 -0.01; Cl(l) 2.50 -3.85 2.32; Cl(l) -2.61 -2.64 2.04; Cl(l) -2.81 1.85 1.99"}}, "run_times": ["a search for a fragment's layers with the learned potential PET-MAD (77 atoms): 969 s on 16 vCPUs (AMD EPYC).", "anneals by molecular dynamics, and relaxations with a learned potential, and not DFT (70 atoms): 92 s on one shared H100.", "relaxations with a learned potential, and not DFT (70 atoms): 1 s on one shared H100.", "rev-vdW-DF2 relaxation of a slab in our DFT code, 4 runs (70 atoms): 33 to 39 s each on 16 vCPUs (AMD EPYC).", "rev-vdW-DF2 single point on a slab in our DFT code, with a search for lower electronic states, 3 runs (70 to 77 atoms): 41 to 243 s each on 16 vCPUs (AMD EPYC, Intel Xeon).", "a search for a fragment's poses with the learned potential PET-MAD (70 atoms): 143 s on 16 vCPUs (AMD EPYC).", "a search for a step's saddles with the learned potential PET-MAD, 2 runs (71 to 77 atoms): 2,625 to 3,811 s each on 16 vCPUs (AMD EPYC, Intel Xeon).", "a search for a fragment's poses among spectators with the learned potential PET-MAD (76 atoms): 367 s on 16 vCPUs (Intel Xeon).", "rev-vdW-DF2 search for a saddle and its ends in our DFT code, with the learned potential PET-MAD choosing the steps (77 atoms): 901 s on 16 vCPUs (AMD EPYC).", "r²SCAN+rVV10 single point on a slab in our DFT code, with a search for lower electronic states, 2 runs (70 to 77 atoms): 150 to 159 s each on 16 vCPUs (AMD EPYC, Intel Xeon).", "optB88-vdW single point on a slab in our DFT code, with a search for lower electronic states, 2 runs (70 to 77 atoms): 43 to 49 s each on 16 vCPUs (AMD EPYC).", "RPBE single point on a slab in our DFT code, with a search for lower electronic states, 2 runs (70 to 77 atoms): 26 to 106 s each on 16 vCPUs (AMD EPYC, Intel Xeon).", "rev-vdW-DF2 force constants of an adsorbate by finite differences in our DFT code, 2 runs (77 atoms): 937 to 974 s each on 16 vCPUs (Intel Xeon)."]}